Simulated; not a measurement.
{"formula": "BaCu(SeO3)2", "space_group": "C2/c", "property": "relaxed structure and formation energy", "method": {"name": "r²SCAN", "program": "dft", "known_error": "On oxides and halides in our tests, it missed measured formation enthalpies by 0.07 eV per atom and volumes by 1% on average. Its competing phases and elements may have used any of our builds. Put on one zero, their energies agreed within 0.13 meV per atom in nine of ten, but about one magnetic run in fifty ended in another state."}, "notes": ["A learned potential took the relaxation's first steps, and DFT finished it. No distortion of lower symmetry was looked for, except any that an order of spins or orbitals brings, so the crystal may be unstable against one.", "The hull is built from a list of measured and predicted phases of these elements, in the same method. Most of those were relaxed by a learned potential and then loosely by DFT, which in a few left the potential's cell as it was.", "In our tests the cohesive energies of 22 transition metals missed by 0.4 eV per atom on average, and a compound carries its elements' errors in proportion.", "A label such as O1 counts that element's sites, in the structure's order.", "The formation energy is relative to bcc Ba, fcc Cu, trigonal Se and O₂ molecules.", "r²SCAN binds monovalent Cu in oxides too weakly against divalent Cu and the metal, by about 0.1 eV for each Cu atom in our test against measurement. So it makes Cu₂O unstable against CuO and Cu, though the real one is stable.", "Its gap is called direct or indirect in the zone of the magnetic cell, which is twice as large as the crystal's primitive cell and folds its bands.", "r²SCAN can choose the wrong magnetic order, or give one to a crystal that really has none."], "caution": "Some of these results are doubtful; see the notes after them.", "values": {"formation_energy_eV_per_atom": -1.442, "energy_above_hull_meV_per_atom": 0, "cohesive_energy_eV_per_atom": 4.25, "band_gap_eV": 1.82, "gap_is_direct": false, "least_direct_gap_eV": 1.86, "density_g_per_cm3": 4.54, "volume_Å3_per_atom": 16.63, "magnetic_order": "antiferromagnetic", "kind_of_order_is_decided_in_this_method": true, "net_moment_μB_per_formula_unit": 0.0, "dimensions_of_bonding": 3, "is_polar": false, "nearest_neighbours_Å": {"Se–O": 1.68, "Cu–O": 1.91, "Ba–O": 2.73}, "neighbours": {"Ba": "10 O (8 at 2.73 to 3.03 and 2 at 3.41 Å)", "Cu": "4 O (2 at 1.91 and 2 at 1.95 Å) [CuO₄ square, angles 86 to 94°]", "Se": "3 O (1 at 1.68, 1 at 1.72 and 1 at 1.73 Å) [SeO₃ trigonal pyramid]", "O1": "1 Se at 1.73 Å, 1 Cu at 1.95 Å (Se–O–Cu 117°) and 1 Ba at 3.03 Å", "O2": "1 Se at 1.72 Å, 1 Cu at 1.91 Å (Se–O–Cu 123°) and 1 Ba at 2.73 Å", "O3": "1 Se at 1.68 Å and 3 Ba (1 at 2.77, 1 at 2.82 and 1 at 3.41 Å)"}, "shortest_distances_of_other_pairs_Å": {"Ba–Se": 3.68, "Ba–Cu": 3.96}, "lowest_mixture_of_other_formulas": [{"formula": "BaSe2O5", "space_group": "P2_1/c", "share_of_atoms": 0.4, "formation_energy_eV_per_atom": -1.591, "structure_is_from": "the Materials Project"}, {"formula": "Cu2O(SeO3)", "space_group": "P2_1/c", "share_of_atoms": 0.35, "formation_energy_eV_per_atom": -0.788, "structure_is_from": "the Materials Project"}, {"formula": "BaSeO3", "space_group": "P2_1/m", "share_of_atoms": 0.25, "formation_energy_eV_per_atom": -2.066, "structure_is_from": "the Materials Project"}], "energy_above_that_mixture_meV_per_atom": -13}, "measured": ["Measured at an unlisted temperature: a = 8.031 Å, b = 5.185 Å, c = 15.823 Å and β = 90.83° (Effenberger, Journal of Solid State Chemistry 70, 303, 1987; COD 1529833). The relaxed volume is 1.0% larger. In the measured cell, the relaxed fractional coordinates put every atom within 0.13 Å of its measured place.", "Measured: volume 16.47 Å³/atom (diffraction)."], "structure": {"cell": {"a": 8.15, "b": 5.156, "c": 15.831, "beta": 90.69}, "sites": [["Ba", "4e", 0, 0.0232, 0.25], ["Cu", "4a", 0, 0, 0], ["Se", "8f", 0.1397, 0.4941, 0.4099], ["O", "8f", 0.0253, 0.2875, 0.0794], ["O", "8f", 0.0414, 0.2118, 0.9034], ["O", "8f", 0.1827, 0.4538, 0.3073]], "relaxed_in": "r²SCAN", "before_relaxation": {"source": "a measured one from the Crystallography Open Database", "space_group": "C2/c", "cell": {"a": 8.031, "b": 5.185, "c": 15.823, "beta": 90.83}, "sites": [["Ba", "4e", 0, 0.016, 0.25], ["Cu", "4a", 0, 0, 0], ["Se", "8f", 0.1353, 0.4968, 0.4079], ["O", "8f", 0.0231, 0.279, 0.082], ["O", "8f", 0.0273, 0.2213, 0.9041], ["O", "8f", 0.1782, 0.4652, 0.3053]]}}, "notes_on_the_results": {"notes": ["Through its 10 O, Ba shares edges with 6 Ba, 2 Cu and 4 Se, and corners with 2 Se. Through its 4 O, Cu shares edges with 2 Ba, and corners with 4 Se. Through its 3 O, Se shares edges with 2 Ba, and corners with 1 Ba and 2 Cu.", "Another structure of this formula, one from the Materials Project in space group P2_1/c, lies 6 meV per atom above the crystal.", "Without a U, the gap in r²SCAN of a compound with moments on an open d shell can be several times too narrow."]}, "run_times": {"relaxation_and_ground_state": ["r²SCAN single point, 6 runs (20 atoms): from 8 s (24 k-points, light settings) to 29 s (36 k-points, spin-polarised, light settings) on 4 vCPUs, summing to 1.7 min.", "r²SCAN single point, 13 runs (spin-polarised): from 6 s (20 atoms, 24 k-points, light settings) to 62 s (80 atoms, 32 k-points) on 16 vCPUs (AMD EPYC), summing to 4.4 min.", "r²SCAN relaxation (20 atoms, 24 k-points, spin-polarised, 7 steps): 15 s on 16 vCPUs (AMD EPYC).", "r²SCAN single point with band energies, 2 runs (40 atoms, 64 k-points, spin-polarised): 87 s (bands at 66 k-points) and 1.8 min (bands at 73 k-points) on 16 vCPUs (AMD EPYC).", "Together these used 2.2 vCPU-hours."]}}